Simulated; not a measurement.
{"formula": "Cu3FeCr8Se16", "space_group": "P-4m2", "property": "electric field gradients and quadrupole couplings", "method": {"name": "r²SCAN", "program": "dft", "known_error": "In our tests on 74 crystals, none a known magnet or with a U, 83 quadrupole couplings lay typically 10% from the measured ones, but small ones can be far off, and in four salts with nearly degenerate d orbitals Fe's Mössbauer splittings were mostly 1.6 to 3 times too large."}, "notes": ["The gradients are those of the magnetic state, whose order, uneven filling of the orbitals or slight distortion can give a site a gradient or an asymmetry that the structure's symmetry forbids.", "The remaining notes are on the crystal's structure and ground state.", "Without a U, r²SCAN can turn an insulating sulfide or selenide with moments into a metal, as r²SCAN did GaV₄S₈ in our tests, though most such metals had no gap in HSE06 either.", "r²SCAN can give a metal moments that are too large, or that the real one lacks, and can choose the wrong order."], "caution": "Some of these results are doubtful; see the notes after them.", "values": {"sites": null}, "structure": {"cell": {"a": 7.36, "c": 10.411}, "sites": [["Cu", "1a", 0, 0, 0], ["Cu", "2g", 0, 0.5, 0.2494], ["Fe", "1c", 0.5, 0.5, 0.5], ["Cr", "4j", 0.246, 0, 0.3746], ["Cr", "4k", 0.2499, 0.5, 0.8777], ["Se", "4j", 0.2342, 0, 0.6181], ["Se", "4j", 0.2644, 0, 0.1319], ["Se", "4k", 0.2351, 0.5, 0.6328], ["Se", "4k", 0.2641, 0.5, 0.117]], "relaxed_in": "r²SCAN", "starting_structure": "a guess, made by putting other elements into another crystal's structure, and relaxing or resizing it with learned potentials"}, "ground_state": {"method": "r²SCAN", "program": "dft", "energy_above_hull_meV_per_atom": 1, "magnetic_order": "ferrimagnetic"}, "notes_on_the_results": {"notes": ["The gradients are for atoms at rest. Vzz is the tensor's principal value of largest size, in 10²¹ V/m², and η its asymmetry. C_Q is the size of eQVzz/h, for ⁶³Cu, which has spin 3/2 and Q = −220 mb (Stone, IAEA, INDC(NDS)-0833, 2021). A site's number counts its element's sites in the structure's order. None is given as a value, since a gradient at Cu didn't settle.", "The gradient at Cu1 didn't settle, since its Vzz of about −0.02 changes by 0.11 on a coarser mesh of k-points.", "The gradient at Cu2 didn't settle, since its Vzz of about −0.20 changes by 0.07 on a coarser mesh of k-points.", "Vzz at other sites: Fe −0.17, Cr1 −0.51 (with η = 0.91, so of unsure sign), Cr2 +0.57, Se1 +2.36, Se2 +1.93, Se3 +4.36, Se4 +2.48.", "At another element's site that isn't called unsure, a coarser mesh of k-points may change the gradient by up to a quarter, or by 0.04 × 10²¹ V/m² where it is small.", "The remaining notes are on the crystal's structure and ground state.", "The Fe ions lie on a symmetry axis and, by a rough count from the net moment, may have their d level partly filled, and no run started from a Jahn–Teller distortion that alternates from ion to ion. So r²SCAN could have missed a gap that needs such a distortion, or an order of the orbitals or charges."]}, "run_times": {"this_property": ["r²SCAN single point with electric field gradients, 2 runs (28 atoms, spin-polarised): 6.8 min (96 k-points) and 9.1 min (245 k-points) on 16 vCPUs (Intel Xeon)."]}}